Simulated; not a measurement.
{"formula": "CrSn(PO4)2", "space_group": "P2_1/m", "property": "Bader charges", "method": {"name": "r²SCAN+U (U = 1 eV on Cr), with Bader's analysis of the density", "program": "our DFT code", "known_error": "In our tests on over 100 crystals, our DFT code's and VASP's mean charges of an element differed by 0.01 e in the median, and by about 0.3 e at most, in perchlorates, where our DFT code's match a calculation with all the electrons."}, "notes": ["Sites are numbered by element in the order of the structure's list, and are given only where an element's atoms differ by 0.05 e or more.", "A Bader charge is not an oxidation state: in a salt it's usually smaller, and in an alloy it also counts how the atoms share the space.", "Our own script averages the atoms' charges, and gives any maximum of the density on a bond between two like atoms of a non-metal or metalloid to those atoms.", "The values leave out spin–orbit coupling.", "The remaining notes are on the crystal's structure and ground state.", "In our tests on oxides, the gap in r²SCAN with a U missed measured ones by 0.5 eV on average, and was about as often too wide as too narrow.", "r²SCAN+U can choose the wrong magnetic order, or give one to a crystal that really has none."], "structure": {"cell": {"a": 4.934, "b": 6.034, "c": 9.96, "beta": 91.54}, "sites": [["Cr", "2e", 0.0912, 0.25, 0.2181], ["Sn", "2e", 0.4387, 0.25, 0.7174], ["P", "2e", 0.6085, 0.25, 0.4087], ["P", "2e", 0.8823, 0.25, 0.904], ["O", "2e", 0.1834, 0.25, 0.8701], ["O", "2e", 0.3051, 0.25, 0.3895], ["O", "2e", 0.6856, 0.25, 0.5597], ["O", "2e", 0.8532, 0.25, 0.053], ["O", "4f", 0.2741, 0.5554, 0.1687], ["O", "4f", 0.2556, 0.5457, 0.6591]], "relaxed_in": "r²SCAN+U (U = 1 eV on Cr)", "starting_structure": "a calculated one from the Materials Project"}, "values": {"mean_charges_e": {"Cr": 1.58, "Sn": 2.69, "P": 3.88, "O": -1.5}, "charges_of_unlike_sites_e": {"O1": -1.49, "O2": -1.53, "O3": -1.48, "O4": -1.53, "O5": -1.5, "O6": -1.49}, "mean_basin_volumes_Å3": {"Cr": 10.8, "Sn": 10.3, "P": 2.8, "O": 15.2}}, "ground_state": {"method": "r²SCAN+U", "program": "our DFT code", "energy_above_hull_meV_per_atom": 95, "magnetic_order": "antiferromagnetic"}, "run_times": {"this_property": ["Our DFT code, r²SCAN+U single point with Bader charges (48 atoms, 63 k-points, spin-polarised): 2.5 min on 16 vCPUs (AMD EPYC)."]}}